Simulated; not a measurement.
{"defect": "interstitial B", "place": "1.4 Å into the amorphous Al₂O₃ from interface 1, amorphous In₃GaZn₂O₈ under amorphous Al₂O₃", "stack": "amorphous Al₂O₃ on amorphous In₃GaZn₂O₈", "series": ["an interstitial at one place by the interface (at atom O134) in a stack of amorphous Al₂O₃ on amorphous In₃GaZn₂O₈, by its element"], "model": "The clean cell has 270 atoms and is 11.0 × 11.0 Å in the plane. It repeats 15 Å of amorphous In₃GaZn₂O₈ and 12 Å of amorphous Al₂O₃, with no vacuum. The periodic stack has 15 Å of amorphous In₃GaZn₂O₈ and 12 Å of amorphous Al₂O₃, with two abrupt interfaces and no hydrogen. Both glasses were melted and quenched together, with walls to keep their cations from mixing, on the learned potential NEP89, and then annealed on the learned potential PET-MAD, while a restraint kept the layers from polarising along the normal. This one was chosen from 8 that r²SCAN relaxed, by their energies, gaps, built-in fields and odd coordinations. It was quenched as InGaZnO₄, and In then replaced half of the Ga, evenly in depth and on the sites with more neighbours. r²SCAN aged it by keeping whichever of 882 local disturbances lowered it, and relaxed its atoms and its period at a fixed area. The glass rearranged on that replacement, with atoms moving by up to 2.1 Å, so a site may have other neighbours than in the InGaZnO₄ stack. It is one model of many possible local structures.", "method": "Plane-wave PAW DFT in our DFT code, with waves that fade out about a cutoff of 510 eV and end at 561, the one k-point (¼, ¼, ¼) and 0.01 eV of Gaussian smearing. The meta-GGA r²SCAN and the screened hybrid HSE06 each relaxed all the atoms, at a fixed lattice. The learned potential PET-MAD, which knows no charge, relaxed 113 starts near this site and proposed 29 forms. Rough neutral single points, and then the relaxed states' orbitals, suggested which charges could be stable with the Fermi level between about -0.2 and 3.9 eV on HSE06's scale below. No charge past ±4 was tried, nor past ±2 in a cell that differs from the clean one only by an O atom or an added H. r²SCAN relaxed the likeliest forms, and some that were built by rule, with the charge +3, +2, +1 or 0. In each charge that it held, it also relaxed any new form among the lowest two that another learned potential found from those forms and 32 or more distortions. That search had two rounds, whose starts and forms are counted together, repeats included. The second had more and other distortions, and handed up to twice as many forms to r²SCAN. In the end each charge's Gaussian was moved across the layers from the defect's centre, by its fitted dipole over that charge and by 4 Å at most. The dipole was fitted again there, and that correction is the one used unless it gave a lower energy. The forms were then ranked again. HSE06 relaxed the lowest of them and further starts, with the charge +3, +2 or +1. Each charge's lowest state was then solved again, in every functional, with a free spin and a search for lower electronic states. A charge counts only if it stays at the defect. Its periodic images are removed by this study's own solution of Komsa and Pasquarello's model, with a Gaussian charge and a fitted dipole between layers of calculated permittivity, lined up at the far atoms. As a check, HSE06 relaxed each state again in a cell of twice the area, without that search. A layer's band edges are calculated apart, in the same functional on a k-mesh, and lined up by the potential at its inner atoms. They are the bulk material's, and lack a thin layer's confinement, though a monolayer's are those of the lone sheet. A crystal's have r²SCAN's shift from spin–orbit coupling, which nothing else has, and a glass's lie in the tails of its bands. No energy has vibrations or temperature.", "known_errors": "Against 10 measured levels of dangling bonds at Si and SiC under SiO₂, HSE06 was 0.58 eV off on average (28% of the gap). That failed our check, as it did no better between like cases than predicting no change. On Si its +1/0 levels were on average 0.31 eV too low (28%), and its 0/−1 levels 0.13 eV too high (12%). On SiC those of a C adatom over a second-layer C, which may not be the measured centre, were 2.01 eV too high (62%). Against 46 measured levels of main-group defects in bulk crystals, placed in the middle of such stacks' channels, HSE06 gave a value for 43, and was 0.13 eV off on average (7% of the gap). That missed our marks, but beat predicting no change between like cases. Against 24 measured levels of transition metals placed likewise, HSE06 was 0.18 eV off on average (13% of the gap). That passed our check. Against 9 measured levels in insulators, which are less surely assigned, HSE06 gave a value for 7, and was 0.54 eV off on average (8% of the insulator's calculated gap), mostly too low. That missed our marks, but beat predicting no change between like cases. Against 36 measured valence offsets at insulators, HSE06 was 0.73 eV off on average (36% of their size), mostly too low. That missed our marks, but beat predicting no change between like cases. HSE06's isotropic hyperfine couplings were a median of 22% from 9 measured ones. That missed our marks, but beat predicting no change between like cases. A 4×4 k-mesh moved r²SCAN's formation energies of seven defects by up to 0.03 eV (about 1%) in a stack on Si that is 12 Å wide, and a Si vacancy's by 0.18 eV (about 5%) in one of 11 Å. The search for forms had one round unless the method says two, and it can miss a lower one, above all in a glass. After one round, a harder search put some charge over 0.1 eV lower in r²SCAN in 18 of 70 random defects, by 0.55 eV on average (19% of those formation energies) and up to 1.3. After two, a third round did so in 8 of 50 others, by 0.47 eV on average (23% of those formation energies) and up to 1.0. A state with fewer than two unpaired electrons had our DFT code's light search for lower electronic states, and its standard one lowered none of 180 such states. In 139 defects, VASP's r²SCAN levels on the same structures differed by 0.02 eV on average (0.8% of the first layer's HSE06 gap).", "notes": ["In HSE06 these atoms have left their sites in the clean stack, by up to 2.2 Å: in charge +2 and +1, In25. The energies and levels of such a charge include that rearrangement.", "In HSE06's charge +2 and +1 the stack has rebonded well beyond the defect, and an atom over 5 Å away has moved by over 1 Å. Its energy and levels include that rearrangement.", "In HSE06's charge +2 and +1 the added atom has pushed one of the stack's own over 2 Å away. The place given is the added atom's, and the trap may lie several Å from it.", "A cell of twice the area moves HSE06's energy of charge +3 by +0.52 eV, so the values aren't converged to better than that.", "In a cell of twice the area, charge +3 relaxed to other bonds, which is part of its change there.", "The defect may have further levels in its own layer's wider gap, since a charge whose orbital lies in the bands of amorphous In₃GaZn₂O₈ can't be kept on it here.", "In charge +3 it lies 0.4 Å into the amorphous Al₂O₃ from interface 1, amorphous In₃GaZn₂O₈ under amorphous Al₂O₃.", "In HSE06 the valence band of amorphous Al₂O₃ reaches into the gap of amorphous In₃GaZn₂O₈, to 0.10 eV, so a level or a Fermi level under that lies in that band.", "At a level outside the gap of amorphous In₃GaZn₂O₈, one of the two charges would in time give its carrier to those bands. It stays at the defect here, since this thin cell's gap is wider or its own atoms hold it."], "conventions": "Edges, levels and orbitals count from each functional's own valence edge of amorphous In₃GaZn₂O₈, where that layer comes nearest to the defect. A formation energy has the Fermi level there, and exchanges atoms with α-rhombohedral B. A solid element has its r²SCAN structure, a dense k-mesh, and no spin unless it's Cr, Mn, Fe, Co or Ni. Atoms keep their numbers in the clean stack. The near atoms' places count from the defect's centre, with z across the layers. Each is at its periodic image nearest that, so a bond may cross the cell's edge. An IAO charge is an atom's charge in our DFT code's intrinsic atomic orbitals. A distortion includes any shift of whole layers against each other, which so small a cell can exaggerate.", "band_edges_eV": {"HSE06": {"amorphous In₃GaZn₂O₈": {"valence": 0.0, "conduction": 2.26}, "amorphous Al₂O₃": {"valence": 0.1, "conduction": 5.54}}, "HISS": {"amorphous In₃GaZn₂O₈": {"valence": 0.0, "conduction": 3.19}, "amorphous Al₂O₃": {"valence": 0.01, "conduction": 6.52}}, "TASK": {"amorphous In₃GaZn₂O₈": {"valence": 0.0, "conduction": 2.07}, "amorphous Al₂O₃": {"valence": -0.02, "conduction": 6.1}}, "r²SCAN": {"amorphous In₃GaZn₂O₈": {"valence": 0.0, "conduction": 1.18}, "amorphous Al₂O₃": {"valence": 0.09, "conduction": 4.46}}}, "lowest held charges as the Fermi level rises through the gap of amorphous In₃GaZn₂O₈": {"HSE06": ["+3"], "HISS": ["+3", "+1"], "TASK": ["+3", "+1"], "r²SCAN": ["+3"]}, "charge_transition_levels": [{"charges": "+3/+2", "eV": {"HSE06": 3.41, "HISS": 4.08, "TASK": 2.4, "r²SCAN": 2.33}, "against amorphous In₃GaZn₂O₈": {"over the conduction edge": ["HSE06", "HISS", "TASK", "r²SCAN"]}, "in_HSE06": {"both_charges_can_be_the_lowest": false, "mass_weighted_distortion_angstrom_root_u": 30.8, "note": "The two charges differ in their bonds, so the distortion and any relaxation energy include that rebonding, which may have a barrier.", "from the edges of amorphous In₃GaZn₂O₈, eV": {"over_valence": 3.41, "under_conduction": -1.15}, "from the edges of amorphous Al₂O₃, eV": {"over_valence": 3.31, "under_conduction": 2.13}, "at the fixed atoms of charge +2": {"relaxation_energy_eV": 2.39}, "eV in a cell of twice the area": 2.97}}, {"charges": "+3/+1", "eV": {"HSE06": 2.63, "HISS": 3.19, "TASK": 1.84, "r²SCAN": 1.7}, "against amorphous In₃GaZn₂O₈": {"over the conduction edge": ["HSE06", "HISS", "r²SCAN"], "in the gap": ["TASK"]}, "in_HSE06": {"both_charges_can_be_the_lowest": true, "mass_weighted_distortion_angstrom_root_u": 31.6, "note": "The two charges differ in their bonds, so the distortion and any relaxation energy include that rebonding, which may have a barrier.", "from the edges of amorphous In₃GaZn₂O₈, eV": {"over_valence": 2.63, "under_conduction": -0.37}, "from the edges of amorphous Al₂O₃, eV": {"over_valence": 2.53, "under_conduction": 2.91}, "eV in a cell of twice the area": 2.36}}, {"charges": "+2/+1", "eV": {"HSE06": 1.85, "HISS": 2.29, "TASK": 1.29}, "against amorphous In₃GaZn₂O₈": {"in the gap": ["HSE06", "HISS", "TASK", "r²SCAN"]}, "in_HSE06": {"both_charges_can_be_the_lowest": false, "mass_weighted_distortion_angstrom_root_u": 8.3, "note": "The two charges differ in their bonds, so the distortion and any relaxation energy include that rebonding, which may have a barrier.", "from the edges of amorphous In₃GaZn₂O₈, eV": {"over_valence": 1.85, "under_conduction": 0.41}, "from the edges of amorphous Al₂O₃, eV": {"over_valence": 1.75, "under_conduction": 3.69}, "eV in a cell of twice the area": 1.76}}], "U = E(q+1) + E(q−1) − 2E(q), in eV, by q": {"+2": {"HSE06": -1.56, "HISS": -1.79, "TASK": -1.11, "r²SCAN": -1.26}}, "charge_states": [{"charge": "+3", "formation_energy_eV": {"HSE06": -8.39, "HISS": -9.98, "r²SCAN": -5.65}, "in_HSE06": {"net_spin_moment_mu_B": 0, "atoms": [{"atom": "B271", "bonds_angstrom": {"O229": 1.413, "O134": 1.439, "O117": 1.533, "O204": 1.578}, "bond_angles_degrees": [95.7, 105.8, 109.1, 109.4, 116.1, 118.0], "iao_charge": 0.57}, {"atom": "In30", "bonds_angstrom": {"O242": 2.037, "O140": 2.136, "O78": 2.157, "O206": 2.188, "O127": 2.263}, "iao_charge": 1.18, "iao_charge_in_the_clean_stack": 1.2}, {"atom": "O218", "bonds_angstrom": {"Zn53": 1.898, "In39": 2.008, "In31": 2.228}, "bond_angles_degrees": [101.7, 109.2, 149.0], "iao_charge": -0.97, "iao_charge_in_the_clean_stack": -0.99}, {"atom": "In40", "bonds_angstrom": {"O78": 2.052, "O130": 2.061, "O90": 2.065, "O103": 2.102, "O246": 2.314}, "iao_charge": 1.23, "iao_charge_in_the_clean_stack": 1.28}, {"atom": "O105", "bonds_angstrom": {"Al149": 1.71, "Al169": 1.755, "Al153": 1.9}, "bond_angles_degrees": [97.0, 126.4, 133.5], "iao_charge": -0.92, "iao_charge_in_the_clean_stack": -0.91}, {"atom": "Zn44", "bonds_angstrom": {"O193": 1.876, "O138": 1.881, "O74": 2.219, "O104": 2.23}, "bond_angles_degrees": [84.0, 86.8, 90.8, 99.7, 102.5, 166.5], "iao_charge": 1.51, "iao_charge_in_the_clean_stack": 1.52}, {"atom": "O264", "bonds_angstrom": {"Al178": 1.789, "In14": 2.144, "In25": 2.254}, "bond_angles_degrees": [90.3, 107.0, 111.0], "iao_charge": -0.92, "iao_charge_in_the_clean_stack": -1.0}, {"atom": "Zn47", "bonds_angstrom": {"O216": 1.973, "O246": 1.982, "O226": 2.057, "O268": 2.148}, "bond_angles_degrees": [74.4, 94.0, 104.1, 113.1, 130.7, 144.1], "iao_charge": 1.54, "iao_charge_in_the_clean_stack": 1.53}], "new_bonds_angstrom": {"In23–O238": 2.26, "In25–O264": 2.25, "In30–O127": 2.26, "In31–O218": 2.23, "Zn44–O104": 2.23, "Zn47–O268": 2.15, "O105–Al153": 1.9, "O117–B271": 1.53, "O134–B271": 1.44, "Al149–O246": 1.86, "Al170–O222": 2.29, "O204–B271": 1.58, "O229–B271": 1.41}, "broken_bonds_angstrom": {"In30–O218": 3.3, "In40–O105": 3.69, "Zn44–O264": 2.41, "Zn47–O240": 2.98, "O82–Al153": 2.45, "O97–Al187": 2.48, "O134–Al179": 2.93, "Al165–O222": 2.73, "Al172–O229": 2.71}, "largest_move_of_a_host_atom_angstrom": {"within 5 Å": 1.14, "beyond": 0.85}, "included_correction_for_periodic_images_eV": 0.48, "near_atoms_angstrom": {"In25": [-0.08, -0.57, -1.03], "O229": [1.26, 0.84, 0.14], "O122": [-0.92, -0.96, 0.83], "O106": [-1.21, 1.09, -1.71], "B271": [1.68, 1.47, -1.05], "O205": [-0.59, 1.4, 2.02], "Al183": [-0.73, -0.26, 2.42], "O117": [1.4, 0.55, -2.25], "Al171": [1.12, 2.04, 1.51], "Al178": [-2.55, -1.3, 0.25], "O264": [-1.97, -1.74, -1.38], "O225": [0.88, -2.54, -1.31], "O134": [1.35, 2.86, -1.24], "O220": [0.78, -0.62, 3.3], "O101": [-3.51, 0.17, -0.17], "Ga11": [-3.04, 0.75, -1.89], "O204": [3.25, 1.39, -1.16], "Al146": [1.18, -3.53, 0.21], "Al179": [-1.45, 2.81, -2.11], "In14": [-1.41, -3.81, -1.47], "O216": [-3.24, 2.62, -2.12], "In31": [0.87, 1.85, -4.38], "O193": [-3.45, -0.14, -3.4], "Al149": [3.26, 2.87, -2.21], "Zn44": [-3.03, -1.96, -3.53], "O130": [2.3, 3.19, -3.64], "O138": [-2.4, -3.72, -3.28], "O218": [2.03, 0.1, -5.12], "O105": [3.86, 4.03, -1.11], "In39": [0.56, -1.12, -5.74], "Al153": [4.86, 3.9, 0.5], "O226": [-4.48, 4.39, -0.12], "Al169": [3.24, -5.35, -0.85], "O246": [4.84, 2.8, -3.18], "Zn47": [-4.85, 3.75, -2.03], "O104": [-2.61, -2.1, -5.72], "Zn53": [3.71, -0.7, -5.47], "O74": [-4.97, -2.87, -4.09], "O206": [0.95, 2.64, -6.47], "In40": [3.76, 4.06, -4.8], "O268": [-5.07, -5.12, -2.09], "O78": [4.09, 2.36, -5.9], "O90": [2.96, -5.25, -5.68], "In30": [2.77, 2.15, -7.59], "O242": [2.18, 0.34, -8.3], "O103": [-5.37, 5.0, -5.08], "O140": [4.6, 1.54, -8.52], "O127": [2.52, 3.42, -9.45]}}, "change of HSE06's formation energy in a cell of twice the area, eV": 0.52, "higher_forms_without_the_electronic_search": {"r²SCAN": [{"eV_higher": 0.34, "net_spin_moment_mu_B": 0, "new_bonds_angstrom": {"Ga11–O264": 2.09, "Zn44–O104": 2.12, "O73–Al151": 1.95, "O105–Al153": 2.02, "O106–B271": 1.37, "O122–B271": 1.38, "O134–Al171": 2.04, "O139–Al141": 2.09, "Al178–O259": 1.82, "O205–B271": 1.39}, "broken_bonds_angstrom": {"In25–O106": 2.7, "In40–O105": 3.13, "Zn44–O264": 2.41, "O122–Al178": 3.3, "O134–Al179": 2.72, "Al151–O233": 2.55, "Al171–O205": 2.75, "Al176–O228": 2.62}}, {"eV_higher": 0.42, "net_spin_moment_mu_B": 0, "new_bonds_angstrom": {"Zn44–O104": 2.05, "O105–Al153": 1.98, "O106–B271": 1.39, "O122–B271": 1.36, "Al178–O259": 1.79, "O264–B271": 1.38}, "broken_bonds_angstrom": {"In40–O105": 3.1, "Zn44–O264": 3.04, "O106–Al179": 3.2, "O122–Al178": 3.35}}, {"eV_higher": 0.5, "net_spin_moment_mu_B": 0, "new_bonds_angstrom": {"In25–O264": 2.42, "Zn44–O104": 2.14, "O71–Al183": 1.95, "O105–Al153": 1.99, "O122–B271": 1.34, "O134–Al171": 1.96, "Al178–O259": 1.87, "O205–B271": 1.45, "O229–B271": 1.36}, "broken_bonds_angstrom": {"In25–O229": 2.75, "In40–O105": 3.2, "Zn44–O264": 2.48, "O122–Al178": 3.21, "O122–Al183": 3.05, "O134–Al179": 2.92, "Al171–O205": 2.86, "Al172–O229": 2.9, "Al187–O249": 2.48}}, {"eV_higher": 0.54, "net_spin_moment_mu_B": 0, "new_bonds_angstrom": {"Ga11–O264": 2.16, "Zn44–O104": 2.14, "O73–Al151": 1.96, "O105–Al153": 1.98, "O106–B271": 1.56, "O122–B271": 1.47, "O134–Al171": 2.08, "O139–Al141": 2.1, "Al178–O259": 1.83, "O205–B271": 1.44, "O229–B271": 1.47}, "broken_bonds_angstrom": {"In40–O105": 3.14, "Zn44–O264": 2.39, "O122–Al178": 3.25, "O134–Al179": 2.62, "Al151–O233": 2.53, "Al171–O205": 2.81, "Al172–O229": 2.98, "Al176–O228": 2.52}}, {"eV_higher": 0.65, "net_spin_moment_mu_B": 0, "new_bonds_angstrom": {"Ga11–O264": 1.91, "Zn44–O104": 2.04, "O73–Al151": 1.95, "O101–B271": 1.55, "O105–Al153": 2.0, "O106–B271": 1.45, "O122–B271": 1.53, "O134–Al171": 1.96, "O139–Al141": 2.13, "Al178–O199": 1.95, "Al183–O228": 2.06, "O205–B271": 1.41}, "broken_bonds_angstrom": {"In40–O105": 3.15, "Zn44–O264": 3.1, "O134–Al179": 2.8, "Al141–O219": 2.49, "Al150–O199": 3.05, "Al151–O233": 2.45, "Al176–O228": 2.97}}, {"eV_higher": 0.97, "net_spin_moment_mu_B": 0, "new_bonds_angstrom": {"Ga11–O264": 2.02, "In25–O83": 2.47, "Zn44–O104": 2.09, "O73–Al151": 1.93, "O106–B271": 1.34, "O122–B271": 1.43, "O139–Al141": 2.09, "O205–B271": 1.38}, "broken_bonds_angstrom": {"Ga11–O106": 2.4, "In25–O106": 2.51, "In25–O122": 2.66, "Zn44–O264": 2.65, "O82–Al176": 2.5, "Al151–O233": 2.64, "Al171–O205": 2.7, "Al176–O228": 2.74}}, {"eV_higher": 1.01, "net_spin_moment_mu_B": 0, "new_bonds_angstrom": {"Ga11–O264": 2.06, "In30–O127": 2.25, "In31–O218": 2.23, "Zn44–O104": 2.1, "O105–Al153": 1.94, "O106–B271": 1.38, "O117–B271": 1.4, "O134–B271": 1.39, "Al149–O246": 1.9, "Al170–O222": 2.16}, "broken_bonds_angstrom": {"In25–O106": 3.36, "In30–O218": 3.37, "In31–O117": 3.11, "In40–O105": 3.49, "Zn44–O264": 2.67, "O97–Al187": 2.5, "O134–Al179": 2.87, "Al165–O222": 2.79}}, {"eV_higher": 1.09, "net_spin_moment_mu_B": 0, "new_bonds_angstrom": {"In25–O70": 2.11, "In31–O218": 2.38, "O105–Al153": 1.89, "O106–B271": 1.47, "O122–B271": 1.35, "Al170–O222": 2.2, "Al178–O259": 1.84, "O229–B271": 1.35}, "broken_bonds_angstrom": {"In25–O122": 3.51, "In25–O229": 3.62, "In36–O70": 3.27, "In40–O105": 3.24, "O82–Al153": 2.59, "O97–Al187": 2.47, "O106–Al179": 2.63, "O122–Al178": 3.29, "Al165–O222": 2.76, "Al172–O229": 2.77}}, {"eV_higher": 1.19, "net_spin_moment_mu_B": 0, "new_bonds_angstrom": {"Ga11–O264": 2.02, "In25–O83": 2.41, "In25–O204": 2.49, "Zn44–O104": 2.06, "O73–Al151": 1.94, "O105–Al153": 2.03, "O106–B271": 1.38, "O122–B271": 1.39, "O134–Al171": 2.23, "O137–Al178": 2.19, "O139–Al141": 2.16, "Al178–O199": 1.79, "O264–B271": 1.37}, "broken_bonds_angstrom": {"Ga11–O106": 2.54, "In25–O122": 2.96, "In40–O105": 3.06, "Zn44–O264": 2.77, "Al141–O219": 2.34, "Al150–O199": 2.81, "Al151–O233": 2.54, "Al178–O264": 2.97}}]}}, {"charge": "+2", "formation_energy_eV": {"HSE06": -4.97, "HISS": -5.9, "r²SCAN": -3.31}, "in_HSE06": {"net_spin_moment_mu_B": 1, "atoms": [{"atom": "B271", "bonds_angstrom": {"O122": 1.349, "O229": 1.35, "O106": 1.462}, "bond_angles_degrees": [117.7, 119.2, 123.0], "iao_charge": 0.63}, {"atom": "In25", "bonds_angstrom": {"O117": 2.04, "O106": 2.28, "O225": 2.308, "O70": 2.342}, "bond_angles_degrees": [76.9, 87.3, 100.7, 100.7, 105.0, 153.9], "iao_charge": 0.93, "iao_charge_in_the_clean_stack": 1.31}, {"atom": "O122", "bonds_angstrom": {"B271": 1.349, "Al183": 1.783}, "bond_angles_degrees": [105.8], "iao_charge": -0.69, "iao_charge_in_the_clean_stack": -0.89}, {"atom": "O229", "bonds_angstrom": {"B271": 1.35, "Al171": 1.771}, "bond_angles_degrees": [117.4], "iao_charge": -0.68, "iao_charge_in_the_clean_stack": -0.86}, {"atom": "In36", "bonds_angstrom": {"O75": 2.086, "O245": 2.097, "O206": 2.169, "O224": 2.22, "O261": 2.252}, "iao_charge": 1.14, "iao_charge_in_the_clean_stack": 1.15}, {"atom": "O70", "bonds_angstrom": {"Zn43": 2.065, "In31": 2.178, "In39": 2.241, "In25": 2.342}, "bond_angles_degrees": [91.9, 92.5, 106.0, 107.2, 119.6, 128.8], "iao_charge": -0.91, "iao_charge_in_the_clean_stack": -0.93}, {"atom": "In40", "bonds_angstrom": {"O130": 2.063, "O78": 2.095, "O103": 2.122, "O246": 2.177, "O90": 2.183}, "iao_charge": 1.26, "iao_charge_in_the_clean_stack": 1.28}, {"atom": "O105", "bonds_angstrom": {"Al169": 1.75, "Al149": 1.762, "Al153": 1.894}, "bond_angles_degrees": [95.4, 122.8, 130.8], "iao_charge": -0.9, "iao_charge_in_the_clean_stack": -0.91}], "new_bonds_angstrom": {"Ga11–O264": 2.19, "In25–O70": 2.34, "Zn44–O104": 2.27, "O105–Al153": 1.89, "O106–B271": 1.46, "O122–B271": 1.35, "Al178–O259": 1.83, "O229–B271": 1.35}, "broken_bonds_angstrom": {"In25–O122": 3.55, "In25–O229": 3.73, "In36–O70": 2.77, "In40–O105": 3.27, "O82–Al153": 2.57, "O122–Al178": 3.23, "Al172–O229": 2.77}, "largest_move_of_a_host_atom_angstrom": {"within 5 Å": 2.15, "beyond": 1.04}, "hirshfeld_spins": {"In25": 0.41, "O70": 0.08, "O225": 0.08}, "hyperfine_couplings_MHz": [{"atom": "In25", "isotope": "In-115", "isotropic": 8298.7, "principal_values": [8221.3, 8237.3, 8437.4]}, {"atom": "O225", "isotope": "O-17", "isotropic": -108.0, "principal_values": [-130.8, -96.7, -96.4]}, {"atom": "O70", "isotope": "O-17", "isotropic": -91.3, "principal_values": [-117.1, -78.8, -78.0]}, {"atom": "O117", "isotope": "O-17", "isotropic": -33.5, "principal_values": [-45.8, -27.4, -27.2]}], "localised_orbitals": [{"eV": 1.3, "spin": "up", "filling": 1.0, "share_on_the_near_atoms": 0.58, "largest_shares": {"In25": 0.37, "O70": 0.1, "O225": 0.08}}], "included_correction_for_periodic_images_eV": 0.26, "near_atoms_angstrom": {"B271": [-0.05, 0.14, -0.02], "O122": [-0.62, -0.85, 0.69], "O229": [1.11, 0.73, 0.33], "O106": [-0.71, 0.61, -1.24], "Al183": [-0.78, -0.23, 2.35], "O205": [-0.77, 1.46, 1.95], "Al171": [1.03, 2.12, 1.43], "In25": [-0.04, -0.91, -2.81], "O225": [0.75, -2.6, -1.46], "Ga11": [-2.61, 0.32, -1.62], "O264": [-2.52, -1.85, -1.36], "O220": [0.69, -0.55, 3.32], "Al179": [-0.98, 2.8, -1.75], "O134": [0.78, 3.16, -1.12], "O117": [1.64, 0.22, -3.04], "Al146": [1.11, -3.32, 0.19], "O101": [-3.71, 0.09, -0.11], "Al149": [2.44, 2.82, -1.66], "In31": [0.95, 1.79, -4.33], "O70": [-0.39, 0.16, -4.87], "O130": [2.34, 3.06, -3.4], "O105": [3.58, 4.04, -1.09], "Zn43": [-2.42, 0.51, -5.04], "In39": [0.87, -1.34, -5.96], "Al169": [3.15, -5.28, -0.89], "Al153": [4.81, 4.0, 0.34], "O246": [5.36, 2.7, -3.17], "O206": [0.97, 2.46, -6.37], "In40": [3.97, 3.91, -4.34], "O78": [4.24, 2.27, -5.62], "O245": [-2.5, 0.39, -7.02], "In36": [-0.71, 1.45, -7.3], "O261": [-0.15, -0.71, -7.63], "O224": [-1.66, 3.45, -7.14], "O90": [3.05, -5.49, -5.5], "O103": [-5.29, 4.95, -4.97], "O75": [-0.38, 1.6, -9.36]}}, "change of HSE06's formation energy in a cell of twice the area, eV": 0.07}, {"charge": "+1", "formation_energy_eV": {"HSE06": -3.12, "HISS": -3.61, "r²SCAN": -2.24}, "in_HSE06": {"net_spin_moment_mu_B": 0, "atoms": [{"atom": "B271", "bonds_angstrom": {"O122": 1.355, "O229": 1.356, "O106": 1.434}, "bond_angles_degrees": [118.2, 120.0, 121.8], "iao_charge": 0.63}, {"atom": "In25", "bonds_angstrom": {"O117": 2.096, "O106": 2.197, "O225": 2.268, "In39": 2.86}, "bond_angles_degrees": [76.5, 85.5, 94.7, 106.3, 118.7, 145.2], "iao_charge": 0.72, "iao_charge_in_the_clean_stack": 1.31}, {"atom": "O122", "bonds_angstrom": {"B271": 1.355, "Al183": 1.775}, "bond_angles_degrees": [106.4], "iao_charge": -0.7, "iao_charge_in_the_clean_stack": -0.89}, {"atom": "O229", "bonds_angstrom": {"B271": 1.356, "Al171": 1.769}, "bond_angles_degrees": [119.6], "iao_charge": -0.69, "iao_charge_in_the_clean_stack": -0.86}, {"atom": "In40", "bonds_angstrom": {"O130": 2.057, "O78": 2.083, "O103": 2.107, "O90": 2.168, "O246": 2.217}, "iao_charge": 1.26, "iao_charge_in_the_clean_stack": 1.28}, {"atom": "O105", "bonds_angstrom": {"Al169": 1.754, "Al149": 1.763, "Al153": 1.879}, "bond_angles_degrees": [95.7, 122.4, 134.0], "iao_charge": -0.9, "iao_charge_in_the_clean_stack": -0.91}, {"atom": "Zn44", "bonds_angstrom": {"O193": 1.907, "O138": 1.926, "O74": 2.144, "O104": 2.158}, "bond_angles_degrees": [85.9, 89.1, 92.1, 106.8, 112.1, 152.0], "iao_charge": 1.52, "iao_charge_in_the_clean_stack": 1.52}, {"atom": "O264", "bonds_angstrom": {"Al178": 1.736, "Ga11": 2.141, "In14": 2.168}, "bond_angles_degrees": [89.6, 117.1, 148.5], "iao_charge": -0.92, "iao_charge_in_the_clean_stack": -1.0}], "new_bonds_angstrom": {"Ga11–O264": 2.14, "In25–In39": 2.86, "Zn44–O104": 2.16, "O105–Al153": 1.88, "O106–B271": 1.43, "O122–B271": 1.36, "Al178–O259": 1.83, "O229–B271": 1.36}, "broken_bonds_angstrom": {"In25–O122": 3.66, "In25–O229": 3.76, "In40–O105": 3.36, "Zn44–O264": 2.4, "O82–Al153": 2.64, "O106–Al179": 2.71, "O122–Al178": 3.33, "Al172–O229": 2.77}, "largest_move_of_a_host_atom_angstrom": {"within 5 Å": 2.19, "beyond": 1.09}, "localised_orbitals": [{"eV": 0.95, "spin": "both", "filling": 1.0, "share_on_the_near_atoms": 0.47, "largest_shares": {"In25": 0.31, "In39": 0.1, "O102": 0.09, "O70": 0.08}}], "included_correction_for_periodic_images_eV": 0.12, "near_atoms_angstrom": {"B271": [0.0, 0.0, 0.0], "O122": [-0.51, -0.98, 0.78], "O229": [1.13, 0.67, 0.34], "O106": [-0.65, 0.35, -1.23], "O205": [-0.79, 1.42, 1.93], "Al183": [-0.77, -0.26, 2.38], "Al171": [1.02, 2.07, 1.43], "In25": [0.01, -0.99, -2.84], "Ga11": [-2.53, 0.26, -1.61], "O225": [0.79, -2.59, -1.45], "O264": [-2.51, -1.86, -1.34], "O134": [0.74, 3.19, -1.11], "Al146": [1.1, -3.3, 0.21], "O220": [0.7, -0.54, 3.37], "O117": [1.58, 0.38, -3.11], "Al179": [-1.0, 2.98, -1.78], "O101": [-3.68, 0.1, -0.11], "Al178": [-3.66, -1.69, -0.04], "Al149": [2.41, 2.86, -1.66], "In14": [-1.42, -3.73, -1.45], "O193": [-2.97, -0.15, -3.35], "Zn44": [-2.9, -2.02, -3.7], "O130": [2.33, 3.2, -3.38], "O105": [3.56, 4.04, -1.03], "O138": [-2.28, -3.8, -3.31], "In39": [0.6, -1.18, -5.63], "Al169": [3.16, -5.26, -0.85], "Al153": [4.85, 4.01, 0.33], "O104": [-2.51, -2.25, -5.81], "O246": [5.36, 2.64, -3.17], "O74": [-4.84, -2.84, -4.13], "In40": [3.99, 3.9, -4.36], "O78": [4.19, 2.23, -5.59], "O90": [3.07, 5.45, -5.57], "O103": [-5.28, 4.95, -4.97]}}, "change of HSE06's formation energy in a cell of twice the area, eV": -0.02, "higher_forms_without_the_electronic_search": {"r²SCAN": [{"eV_higher": 1.16, "net_spin_moment_mu_B": 0, "new_bonds_angstrom": {"Ga11–O264": 2.08, "In25–B271": 2.28, "Zn44–O104": 2.15, "O105–Al153": 1.96, "O106–B271": 1.44, "O117–B271": 1.49, "O134–B271": 1.55, "Al170–O222": 2.12, "Al188–O229": 2.06}, "broken_bonds_angstrom": {"In25–O106": 2.98, "In25–O117": 2.98, "In40–O105": 3.29, "Zn44–O264": 2.65, "O97–Al187": 2.55, "O134–Al179": 2.85, "Al165–O222": 2.83}}, {"eV_higher": 2.42, "net_spin_moment_mu_B": 0, "new_bonds_angstrom": {"In25–O264": 2.47, "In25–B271": 2.2, "Zn44–O104": 2.14, "O73–Al151": 1.94, "O122–B271": 1.41, "O134–Al171": 2.01, "O139–Al141": 2.08, "Al188–O229": 2.0, "O205–B271": 1.43}, "broken_bonds_angstrom": {"In25–O122": 2.8, "In25–O229": 3.23, "Zn44–O264": 2.78, "O134–Al179": 2.96, "Al151–O233": 2.64, "Al171–O205": 2.42}}]}}], "charges_tried_and_not_held": {"r²SCAN": {"0": "an electron lay in the stack's own empty states, wholly or in part"}}, "agreement_of_the_functionals": {"formation_energies_of_one_sign": "3 of 3"}, "run_times": ["r²SCAN relaxation in our DFT code (270 atoms): 64 s on 16 vCPUs (AMD EPYC).", "search of the defect's forms with the learned potential PET-MAD, 2 runs (271 atoms): 368 to 669 s each on 16 vCPUs (Intel Xeon).", "r²SCAN single point with a search for lower states in our DFT code (270 atoms): 129 s on 16 vCPUs (AMD EPYC).", "r²SCAN rough single points on the proposed forms in our DFT code, 8 runs (271 atoms): 35 to 185 s each on 16 vCPUs (AMD EPYC 9755, Intel Xeon 6975P-C).", "r²SCAN relaxation in our DFT code, 28 runs (270 to 271 atoms): 14 to 40 s each on one H100.", "relaxations with a learned potential, and not DFT, 4 runs (271 atoms): 12 to 22 s each on one shared H100.", "r²SCAN single point with a search for lower states in our DFT code, 4 runs (271 atoms): 13 to 21 s each on one H100.", "HSE06 relaxation in our DFT code, 2 runs (270 to 540 atoms): 25 to 32 s each on one H200.", "HSE06 single point with a search for lower states in our DFT code (270 atoms): 598 s on 32 vCPUs (AMD EPYC).", "HSE06 relaxation in our DFT code, 6 runs (271 to 541 atoms): 19 to 151 s each on one H100.", "HSE06 single point with a search for lower states in our DFT code, 5 runs (271 atoms): 39 to 107 s each on one H100.", "HISS single point with a search for lower states in our DFT code, 3 runs (271 atoms): 53 to 69 s each on one H100.", "HISS single point with a search for lower states in our DFT code (270 atoms): 909 s on 32 vCPUs (Intel Xeon).", "TASK single point with a search for lower states in our DFT code, 3 runs (271 atoms): 13 to 16 s each on one H100.", "TASK single point with a search for lower states in our DFT code (270 atoms): 136 s on 16 vCPUs (AMD EPYC)."]}